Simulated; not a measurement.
{"material": "amorphous TiO₂", "defect": "S in place of O", "method": "These results are calculated by density functional theory, in the hybrid HSE06 unless a key names another functional. The film is modelled by 6 periodic cells, with no surface, which were chosen from 8 for a low energy and a wide gap. First the learned potential PET-MAD-S 1.6 quenched them from the melt at about 50 K/ps, with springs to keep hot anions from pairing. r²SCAN then aged each by keeping whichever of over 100 local disturbances lowered it, and r²SCAN+rVV10 relaxed it to zero stress. Plain r²SCAN then relaxed its atoms once more. Each site is a random O atom of a cell. The film only relaxes about the defect, and isn't melted or annealed with it, so an impurity that was there during growth may be bonded otherwise. Our plane-wave PAW DFT code relaxed each charge at fixed volume and spin, first in r²SCAN (500 eV) from distorted starts and from the neighbouring charges' structures, and then in HSE06 (450 eV) from the best of those, at Γ. Spin–orbit coupling and zero-point motion are left out. Charged cells have Kumagai and Oba's correction, and vertical levels that of Gake et al., both in our own code, with the film's dielectric constants from perturbation theory in r²SCAN, at Γ in one to three of its cells.", "known_error": "In our tests, mostly on vacancies, H and main-group guests in oxides and nitrides, a site's thermodynamic level in HSE06 moved by 0.05 eV in VASP at the same structures (root mean square), by 0.2 in a cell four times as large, and by 0.2 with 60% more starts, which moved a mean of six sites by 0.1. Most hardly moved, and a few by 1 eV or more. Those starts moved HSE06's vertical levels by 0.4 eV, and formation energies in both HSE06 and r²SCAN by 0.2, apart from two sites in Si₃N₄. Where we compared them, HSE06's gaps of such cells lay from about 1.5 eV under measured ones (SiO₂ and AlN) to about 1 over (Nb₂O₅), so whether a level near an edge is in a real film's gap isn't settled.", "check_against_measurements": "In HSE06, eleven vertical levels in amorphous oxides were 0.9 eV from measured absorption, photoemission and detrapping energies (root mean square), which misses our bar of 0.6, though an absorption also has the attraction that these leave out. The error in a change was 1.2 eV, against 2.1 for predicting none. HSE06's thermodynamic levels in two silicate glasses failed against redox potentials in melts: under 80% of pairs were in order, and changes were worse than predicting none. A melt compensates each charge and these cells don't, and the errors follow the defect's charge, by about 1 eV for each unit.", "definitions": "A level is the Fermi level at which two relaxed charges are equal in energy, whatever barrier lies between them. A vertical level keeps the atoms of its first charge, and has no attraction between electron and hole. Each method's edges are its own highest filled and lowest empty levels of the same cell with nothing added. They can be tail states, and they and the film's own traps can lie on the miscoordinated atoms that a fast quench leaves. U is the level at which a charge gains an electron less that at which it loses one. It is given only at sites where every carrier is on or beside the defect, so its mean needn't be the difference of the mean levels. A carrier counts as spread if under about half of it lies in a sphere of 15 atoms' volume. So small a cell can't hold a shallow, hydrogen-like state. A state with no unpaired electron is spin-restricted. Each method has its own state of each charge, which is the lowest that it found, except that one with a spread carrier has to be 0.7 eV lower to count, and one with a carrier trapped elsewhere 0.5 eV. Charges that weren't tried can be lower, as the film itself can trap further carriers. A bond is any contact within 0.45 Å of the covalent radii's sum that no third atom bridges at over 80°. Formation energies have the Fermi level at the method's own valence edge, and exchange atoms with orthorhombic S₈ and O₂ molecules. They leave out what the glass itself gained, where undoing the defect shows a gain.", "charges_tried": ["+2", "+1", "0", "−1"], "sites": 6, "levels": [{"charges": "+2/+1", "above_valence_edge_in_hse06_ev": {"mean": 3.5, "standard_deviation": 0.18, "sites": 6}, "below_conduction_edge_in_hse06_ev": {"mean": 0.74, "standard_deviation": 0.16, "sites": 6}, "above_valence_edge_by_site_in_hse06_ev": [3.8, 3.35, 3.58, 3.49, 3.43, 3.33], "above_valence_edge_in_r2scan_ev": {"mean": 2.61, "standard_deviation": 0.16, "sites": 6}, "notes_on_hse06": ["At 2 of the 6 sites the spin changes on the atoms beside the S, and hardly on the S itself."]}, {"charges": "+1/0", "above_valence_edge_in_hse06_ev": {"mean": 2.06, "standard_deviation": 0.35, "sites": 6}, "below_conduction_edge_in_hse06_ev": {"mean": 2.18, "standard_deviation": 0.37, "sites": 6}, "above_valence_edge_by_site_in_hse06_ev": [1.76, 2.49, 1.97, 1.75, 1.87, 2.53], "above_valence_edge_in_r2scan_ev": {"mean": 1.28, "standard_deviation": 0.27, "sites": 6}, "notes_on_hse06": ["At 2 of the 6 sites the spin changes on the atoms beside the S, and hardly on the S itself."]}, {"charges": "0/−1", "above_valence_edge_in_hse06_ev": {"mean": 3.8, "standard_deviation": 0.1, "sites": 6}, "below_conduction_edge_in_hse06_ev": {"mean": 0.44, "standard_deviation": 0.1, "sites": 6}, "above_valence_edge_by_site_in_hse06_ev": [3.74, 3.79, 3.99, 3.71, 3.75, 3.81], "above_valence_edge_in_r2scan_ev": {"mean": 2.87, "standard_deviation": 0.08, "sites": 6}, "notes_on_hse06": ["At all 6 sites the spin changes on the atoms beside the S, and hardly on the S itself."]}, {"charges": "+2/0", "above_valence_edge_in_hse06_ev": {"mean": 2.78, "standard_deviation": 0.13, "sites": 6}, "below_conduction_edge_in_hse06_ev": {"mean": 1.46, "standard_deviation": 0.13, "sites": 6}, "above_valence_edge_by_site_in_hse06_ev": [2.78, 2.92, 2.78, 2.62, 2.65, 2.93], "above_valence_edge_in_r2scan_ev": {"mean": 1.95, "standard_deviation": 0.12, "sites": 6}}], "vertical_levels": [{"from_charge": "+1", "to_charge": "+2", "above_valence_edge_in_hse06_ev": {"mean": 1.27, "standard_deviation": 1.1, "sites": 5}, "below_conduction_edge_in_hse06_ev": {"mean": 2.96, "standard_deviation": 1.09, "sites": 5}, "above_valence_edge_by_site_in_hse06_ev": [0.28, 2.4, null, 0.52, 2.53, 0.62], "notes_on_hse06": ["At 1 of the 6 sites there is no value, as a carrier lay away from the defect, the orbital nearest the gap wasn't the defect's, the changed state wasn't found on it, or a calculation failed. The mean leaves such sites out."]}, {"from_charge": "+1", "to_charge": "0", "above_valence_edge_in_hse06_ev": {"mean": 3.08, "standard_deviation": 0.32, "sites": 4}, "below_conduction_edge_in_hse06_ev": {"mean": 1.16, "standard_deviation": 0.36, "sites": 4}, "above_valence_edge_by_site_in_hse06_ev": [2.73, null, 3.01, 3.08, null, 3.51], "notes_on_hse06": ["At 2 of the 6 sites there is no value, as a carrier lay away from the defect, the orbital nearest the gap wasn't the defect's, the changed state wasn't found on it, or a calculation failed. The mean leaves such sites out."]}, {"from_charge": "0", "to_charge": "+1", "above_valence_edge_in_hse06_ev": {"mean": 0.85, "standard_deviation": 0.37, "sites": 6}, "below_conduction_edge_in_hse06_ev": {"mean": 3.39, "standard_deviation": 0.39, "sites": 6}, "above_valence_edge_by_site_in_hse06_ev": [0.81, 0.63, 0.97, 0.56, 0.61, 1.54]}, {"from_charge": "−1", "to_charge": "0", "above_valence_edge_in_hse06_ev": {"mean": 3.0, "standard_deviation": 0.08, "sites": 6}, "below_conduction_edge_in_hse06_ev": {"mean": 1.24, "standard_deviation": 0.07, "sites": 6}, "above_valence_edge_by_site_in_hse06_ev": [2.99, 2.97, 3.16, 2.94, 2.96, 2.97]}], "u_by_charge_in_hse06_ev": {"+1": {"mean": -1.43, "standard_deviation": 0.5, "sites": 6}, "0": {"mean": 1.74, "standard_deviation": 0.35, "sites": 6}}, "states_in_hse06": [{"charge": "+2", "sites_by_where_its_carriers_lie": {"on or beside the defect": 6}, "sites_where_it_is_the_lowest_of_the_charges_tried_somewhere_in_the_gap": 6, "sites_by_unpaired_electrons": {"0": 6}, "sites_with_a_new_bond_between_anions": {"O–S": 6}, "bonds_of_the_added_S": {"Ti": {"mean_number": 2.2, "mean_length_angstrom": 2.49}, "O": {"mean_number": 1.0, "mean_length_angstrom": 1.65}}, "formation_energy_in_r2scan_ev": {"mean": -0.04, "standard_deviation": 0.38, "sites": 6}}, {"charge": "+1", "sites_by_where_its_carriers_lie": {"on or beside the defect": 6}, "sites_where_it_is_the_lowest_of_the_charges_tried_somewhere_in_the_gap": 0, "sites_by_unpaired_electrons": {"1": 6}, "sites_by_element_with_most_spin": {"S": 4, "Ti": 2}, "sites_with_a_new_bond_between_anions": {"O–S": 2}, "spin_on_the_added_S_where_the_state_has_unpaired_electrons": {"mean": 0.49, "standard_deviation": 0.36, "sites": 6}, "bonds_of_the_added_S": {"Ti": {"mean_number": 2.5, "mean_length_angstrom": 2.49}, "O": {"mean_number": 0.3, "mean_length_angstrom": 1.64}}, "formation_energy_in_r2scan_ev": {"mean": 2.57, "standard_deviation": 0.45, "sites": 6}}, {"charge": "0", "sites_where_it_is_the_lowest_of_the_charges_tried_somewhere_in_the_gap": 6, "sites_by_unpaired_electrons": {"0": 6}, "bonds_of_the_added_S": {"Ti": {"mean_number": 3.0, "mean_length_angstrom": 2.41}}, "formation_energy_in_r2scan_ev": {"mean": 3.85, "standard_deviation": 0.28, "sites": 6}}, {"charge": "−1", "sites_by_where_its_carriers_lie": {"on or beside the defect": 6}, "sites_where_it_is_the_lowest_of_the_charges_tried_somewhere_in_the_gap": 6, "sites_by_unpaired_electrons": {"1": 6}, "sites_by_element_with_most_spin": {"Ti": 6}, "spin_on_the_added_S_where_the_state_has_unpaired_electrons": {"mean": 0.0, "standard_deviation": 0.01, "sites": 6}, "bonds_of_the_added_S": {"Ti": {"mean_number": 3.2, "mean_length_angstrom": 2.43}}, "formation_energy_in_r2scan_ev": {"mean": 6.72, "standard_deviation": 0.25, "sites": 6}}], "film": {"cells": 6, "atoms_in_a_cell": {"O": 72, "Ti": 36}, "atoms_of_all_its_cells_by_number_of_bonds_in_r2scan": {"O": {"2": 92, "3": 292, "4": 48}, "Ti": {"4": 3, "5": 57, "6": 137, "7": 19}}, "density_in_r2scan_rvv10_g_per_cm3": 3.85, "static_dielectric_constant_in_r2scan": 33.0, "electronic_dielectric_constant_in_r2scan": 5.6, "gap_in_hse06_ev": 4.24, "gap_in_r2scan_ev": 2.98, "cells_found_to_trap_one_hole_stably_with_nothing_added_in_hse06": "6 of 6", "level_of_that_hole_above_valence_edge_in_hse06_ev": {"mean": 1.12, "standard_deviation": 0.08, "sites": 6}, "cells_found_to_trap_one_electron_stably_with_nothing_added_in_hse06": "6 of 6", "level_of_that_electron_above_valence_edge_in_hse06_ev": {"mean": 3.54, "standard_deviation": 0.08, "sites": 6}}, "run_times": ["a batch of r²SCAN relaxations in our DFT code, 144 runs (108 atoms): 12 to 601 s each on 16 vCPUs (AMD EPYC, Intel Xeon).", "a batch of HSE06 relaxations in our DFT code, 45 runs (2 to 108 atoms): 22 to 1,124 s each on 16 vCPUs (AMD EPYC).", "a batch of HSE06 single points in our DFT code, 6 runs (108 atoms): 183 to 302 s each on 16 vCPUs (AMD EPYC)."]}